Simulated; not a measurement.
{"formula": "TbIrSi", "space_group": "Pnma", "property": "Mössbauer parameters", "of": {"nucleus": "193Ir"}, "method": {"name": "r²SCAN", "program": "our DFT code", "known_error": "These runs use's own PAW data, which differ from the ground state's."}, "notes": ["Spin–orbit coupling is left out, which can move the gradients at and beside Ir. In our tests it moved some heavy elements' by next to nothing, and Bi's in Bi₂Se₃ by over half.", "Where the asymmetry is near 1, the signs and Vzz's axis say little.", "The remaining notes are on the crystal's structure and ground state.", "Tb is calculated as trivalent, with its 4f electrons held in the core, so their moment and levels are left out. Its PAW file is pslibrary's, regenerated with an added f projector that was set by agreement with VASP.", "The ground state's values with spin–orbit coupling are our DFT code's without it, plus the changes that VASP finds in r²SCAN, since our DFT code can't add it with our PAW files that hold 4f electrons in the core."], "values": {"sites": {"Ir": {"isomer_shift_mm_per_s": 0.39, "quadrupole_splitting_mm_per_s": -2.43, "Vzz_1e21_V_per_m2": -13.8, "asymmetry": 0.97, "Vzz_axis": "at 68° to its shortest bond (to Si)"}}}, "structure": {"cell": {"a": 6.906, "b": 4.248, "c": 7.348}, "sites": [["Tb", "4c", 0.0031, 0.25, 0.1858], ["Ir", "4c", 0.3459, 0.25, 0.9317], ["Si", "4c", 0.1988, 0.25, 0.6088]], "relaxed_in": "r²SCAN", "starting_structure": "a calculated one from the Materials Project"}, "ground_state": {"method": "r²SCAN", "program": "our DFT code", "energy_above_hull_meV_per_atom": 0, "magnetic_order_without_4f_moments": "none"}, "notes_on_the_results": {"notes": ["The parameters are for atoms at rest. Velocities are for the γ ray of 73 keV. The splitting has the sign of eQVzz, for the ground level's tabulated quadrupole moment Q of +751 mb (Stone, IAEA, INDC(NDS)-0833, 2021).", "By Löwdin's projections in our DFT code, Ir's d orbitals hold 8.05 electrons, and dxy + dx²−y² − (dxz + dyz)/2 − dz² is −0.04, with z along the axis of Vzz. These counts move charge from anions to cations, so they compare only between sites with like neighbours, and to about 0.03 electron. A positive imbalance makes Vzz more positive, but uneven p orbitals, which aren't counted, often outweigh it.", "The isomer shift is against Ir metal, from the density at the nucleus by a straight line that is fitted to the measured shifts of 7 sites. So few sites make the known error itself unsure, and five of them are complex ions, which we calculated in salts of our own choice. Any hyperfine field from the 4f moments of Tb is left out."]}, "run_times": {"this_property": ["Our DFT code, r²SCAN single point with electric field gradients (12 atoms, 924 k-points): 75 s on 4 vCPUs (Intel Xeon).", "Our DFT code, r²SCAN single point with electric field gradients on a coarser k-mesh as a check (12 atoms, 400 k-points): 58 s on 4 vCPUs (Intel Xeon).", "Our DFT code, r²SCAN single point (12 atoms, 400 k-points): 37 s on 4 vCPUs (AMD EPYC).", "Together these used 11 vCPU-minutes."]}}